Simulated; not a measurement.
{"formula": "Nb3SI3Br3Cl", "space_group": "P3m1", "property": "spin–orbit splittings at the band edges", "method": {"name": "r²SCAN with spin–orbit coupling", "program": "dft", "known_error": "In our tests on 11 semiconductors with no atom heavier than tellurium, r²SCAN's split-off energies were typically 5% under the measured ones (in Carrier and Wei, arXiv:cond-mat/0403409), while its gaps are usually too narrow, and its spin splittings have had only one test against measurement (Sakano et al., arXiv:1205.3005)."}, "notes": ["The bands, and so the gap, were made self-consistent with spin–orbit coupling, with no atom moved.", "Coordinates of k are in the reciprocal axes of the conventional cell."], "caution": "The crystal's structure or ground state is in some doubt; see the notes after the results.", "values": {"r²SCAN_gap_without_the_coupling_eV": 0.92, "r²SCAN_gap_with_the_coupling_eV": 0.82, "valence_top_at": "near k = (0, 0, 0.17)", "conduction_bottom_at": "Γ", "valence_spin_splitting_meV": 41, "valence_spin_splitting_coefficient_α_eV_Å": 0.15, "conduction_spin_splitting_meV": 0, "conduction_spin_splitting_coefficient_α_eV_Å": "under 0.05"}, "structure": {"cell": {"a": 7.301, "c": 6.553}, "sites": [["Nb", "3d", 0.1325, 0.8675, 0], ["S", "1a", 0, 0, 0.2601], ["I", "3d", 0.5026, 0.4974, 0.2486], ["Br", "3d", 0.8321, 0.1679, 0.7434], ["Cl", "1b", "1/3", "2/3", 0.8202]], "relaxed_in": "r²SCAN+rVV10", "starting_structure": "a calculated one from the Open Quantum Materials Database"}, "ground_state": {"method": "r²SCAN+rVV10", "program": "dft", "energy_above_hull_meV_per_atom": 32, "magnetic_order": "none"}, "notes_on_the_results": {"notes": ["Without the coupling, neither edge is a threefold level that lies clear of the other bands, so no split-off energy is given.", "Spins at the valence edge: the band's two branches lie 41 meV apart. The edge lies 0.160 Å⁻¹ from Γ, where time reversal makes them meet, and 12 meV higher than the band there. Near Γ they part by 2αk, with a linear coefficient α of 0.15 eV Å along [0 0 1] and next to nothing across it. The two branches carry next to no spin.", "Spins at the conduction edge: the band's two branches lie within 1 meV of each other. Near Γ they have no splitting that is linear in k, or one with a coefficient under 0.05 eV Å. The fit gives about 0.038, which is too small to be resolved here.", "The remaining notes are on the crystal's structure and ground state.", "At its size, the gap in r²SCAN+rVV10 is typically 20 to 40% too narrow, by our tests, and can be under half the real one."]}, "run_times": {"this_property": ["r²SCAN single point, 2 runs (11 atoms): 11 s (150 k-points) and 13 s (48 k-points) on 4 vCPUs.", "r²SCAN single point with band energies (11 atoms, 5×5×5 k-mesh, bands at 75 k-points): 19 s on 16 vCPUs (Intel Xeon).", "r²SCAN single point with band energies (11 atoms, 5×5×5 k-mesh, bands at 12 k-points): 30 s on 4 vCPUs (Intel Xeon).", "r²SCAN+SOC single point with band energies (11 atoms, 4×4×4 k-mesh, with a search for the band edges over many further k-points): 60 s on 16 vCPUs (Intel Xeon).", "Together these used 25 vCPU-minutes."]}}